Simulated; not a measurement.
{"formula": "K2PdSe10", "space_group": "Pbam", "property": "relaxed structure and ground state", "method": {"name": "PBEsol", "program": "dft", "in_general": "The crystal is relaxed with density functional theory in a plane-wave PAW code, using PBEsol, a GGA functional, with spin. DFT starts from a learned potential's guess (PET-MAD or PET-OMat) where that lies near the starting structure, and from the starting structure too where the guess goes far. A few collinear magnetic orders are tried wherever a moment survives, and the relaxation keeps the starting symmetry unless such an order lowers it. All this is at 0 K, for perfectly ordered crystals, without zero-point energy, spin–orbit coupling, a Hubbard U or long-range dispersion forces."}, "structure": {"cell": {"a": 8.187, "b": 16.221, "c": 11.03}, "sites": [["K", "4g", 0.22, 0.1233, 0], ["K", "4h", 0.2372, 0.3877, 0.5], ["Pd", "4e", 0, 0, 0.2521], ["Se", "4g", 0.1511, 0.4137, 0], ["Se", "4h", 0.1682, 0.1744, 0.5], ["Se", "8i", 0.0297, 0.8517, 0.2368], ["Se", "8i", 0.1565, 0.653, 0.3304], ["Se", "8i", 0.198, 0.3256, 0.1683], ["Se", "8i", 0.2048, 0.5146, 0.2656]], "relaxed_in": "PBEsol", "starting_structure": "a measured one from the Crystallography Open Database", "before_relaxation": {"space_group": "Pbam", "cell": {"a": 8.293, "b": 16.432, "c": 10.987}, "sites": [["K", "4g", 0.2224, 0.1256, 0], ["K", "4h", 0.2329, 0.3881, 0.5], ["Pd", "4e", 0, 0, 0.2515], ["Se", "4g", 0.1464, 0.4106, 0], ["Se", "4h", 0.1729, 0.1763, 0.5], ["Se", "8i", 0.0353, 0.8535, 0.2322], ["Se", "8i", 0.1555, 0.6524, 0.3329], ["Se", "8i", 0.1992, 0.3249, 0.1666], ["Se", "8i", 0.2083, 0.5175, 0.2692]]}}, "values": {"volume_Å3_per_atom": 28.17, "density_g_per_cm3": 4.42, "formation_energy_eV_per_atom": -0.378, "band_gap_eV": 0.56, "least_direct_gap_eV": 0.56, "magnetic_order": "none"}, "measured": ["The calculation began from the structure of COD 8107492 (Kim, Zeitschrift für Kristallographie - New Crystal Structures, 2023, doi:10.1515/ncrs-2023-0081)."], "notes_on_the_results": {"notes": ["Relaxed K₂PdSe₁₀: space group Pbam, 52 atoms in the primitive cell, 28.17 Å³ per atom, 4.42 g/cm³", "Neighbours: K1 and K2 have 10 Se at 3.31 to 3.81 Å [2 more Se at 4.33 to 4.41 Å]. Pd has 4 Se (2 at 2.42 and 2 at 2.43 Å) [PdSe₄ square]. Se1, Se2, Se4 and Se5 have 2 Se at 2.37 to 2.39 Å (103 to 107° apart) and 2 K at 3.51 to 3.81 Å. Se3 and Se6 have 1 Se at 2.39 Å, 1 Pd at 2.42 to 2.43 Å (Se–Se–Pd 106 to 107°) and 2 K at 3.31 to 3.52 Å. The shortest K–Pd distance is 3.87 Å.", "DFT ends in this structure both from the starting structure and from a learned potential's guess.", "Formation energy: −0.378 eV per atom, from bcc K (space group Im-3m), fcc Pd (space group Fm-3m) and trigonal Se (space group P3_121).", "Magnetism: no moments survive from a start with parallel spins.", "Band gap (PBEsol): 0.56 eV, direct, at Γ."]}, "run_times": {"this_calculation": ["The learned potential PET-MAD, first guess at the structure, which DFT may not use (52 atoms): 24 s on 4 vCPUs (AMD EPYC).", "PBEsol single point, 5 runs (52 atoms): from 25 s (8 k-points, spin-polarised) to 33 s (32 k-points) on 16 vCPUs (AMD EPYC), summing to 2.5 min.", "PBEsol relaxation, 2 runs (52 atoms): 49 s (12 k-points, 9 steps) and 53 s (8 k-points, 7 steps) on 16 vCPUs (AMD EPYC).", "PBEsol single point with band energies, 2 runs (52 atoms, 16 k-points): 47 s (bands at 4 k-points) and 54 s (bands at 36 k-points) on 16 vCPUs.", "Together these used 96 vCPU-minutes."]}}